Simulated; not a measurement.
{"formula": "C7H8CuN4S2", "space_group": "P-1", "property": "magnetic ground state among collinear orders", "method": {"name": "r²SCAN+rVV10", "program": "dft", "known_error": "On insulators without a U in our tests, it told rightly whether a magnet has a net moment or is an antiferromagnet in 124 of 135, missed measured ordered moments by 0.4 μB on average, and gave an order to 9 of 22 that really have none. Its competing phases and elements may have used any of our builds. Put on one zero, their energies agreed within 0.13 meV per atom in nine of ten, but about one magnetic run in fifty ended in another state."}, "notes": ["The moments are spins alone, and a site's is that within a sphere whose radius is about 0.4 of its atom's shortest bond.", "A label such as N2 counts that element's sites, in the structure's order.", "Without a U, the gap in r²SCAN+rVV10 of a compound with moments on an open d shell can be several times too narrow."], "caution": "Some of these results are doubtful; see the notes after them.", "values": {"magnetic_order": "antiferromagnetic", "kind_of_order_is_decided_in_this_method": true, "net_moment_μB_per_formula_unit": 0.0, "site_moments_μB": {"Cu": [0.51, -0.51], "N2": [0.05, -0.05], "N3": [0.05, -0.05], "S1": [0.07, -0.07]}, "list_of_orders": [{"order": "the ground state's order (spins opposed in none of the Cu–Cu pairs at 3.50 Å, all at 5.14 Å, all at 6.65 Å and none at 7.27 Å)", "energy_meV_per_magnetic_atom": -2.9}, {"order": "spins opposed in all of the Cu–Cu pairs at 3.50 Å, all at 5.14 Å, all at 6.65 Å and all at 7.27 Å", "energy_meV_per_magnetic_atom": -2.7}, {"order": "spins opposed in none of the Cu–Cu pairs at 3.50 Å, none at 5.14 Å, all at 6.65 Å and all at 7.27 Å", "energy_meV_per_magnetic_atom": -2.4}, {"order": "spins opposed in none of the Cu–Cu pairs at 3.50 Å, none at 5.14 Å, all at 6.65 Å and none at 7.27 Å", "energy_meV_per_magnetic_atom": -2.2}, {"order": "parallel spins", "energy_meV_per_magnetic_atom": 0}]}, "structure": {"cell": {"a": 7.221, "b": 8.309, "c": 8.805, "alpha": 110.48, "beta": 91.15, "gamma": 106.84}, "sites": [["Cu", "2i", 0.0438, 0.3368, 0.0658], ["C", "2i", 0.1044, 0.2589, 0.714], ["C", "2i", 0.1897, 0.7807, 0.6854], ["C", "2i", 0.2096, 0.0091, 0.1185], ["C", "2i", 0.2527, -0.0179, 0.9543], ["C", "2i", 0.3289, 0.9024, 0.638], ["C", "2i", 0.392, 0.1119, 0.9154], ["C", "2i", 0.4311, 0.0708, 0.7552], ["N", "2i", 0.0329, 0.8886, 0.2869], ["N", "2i", 0.0826, 0.8738, 0.138], ["N", "2i", 0.1516, 0.819, 0.8388], ["N", "2i", 0.1684, 0.2529, 0.5718], ["H", "2i", 0.1191, 0.1342, 0.4718], ["H", "2i", 0.1061, 0.6483, 0.5973], ["H", "2i", 0.271, 0.36, 0.5628], ["H", "2i", 0.2786, 0.1373, 0.219], ["H", "2i", 0.3525, 0.862, 0.511], ["H", "2i", 0.4268, 0.5227, 0.2162], ["H", "2i", 0.469, 0.2413, 0.0109], ["H", "2i", 0.4593, 0.8295, 0.2763], ["S", "2i", 0.2074, 0.453, 0.8892], ["S", "2i", 0.2673, 0.4912, 0.2919]], "relaxed_in": "r²SCAN+rVV10", "starting_structure": "a measured one from the Crystallography Open Database"}, "ground_state": {"method": "r²SCAN+rVV10", "program": "dft", "energy_above_hull_meV_per_atom": 217}, "notes_on_the_results": {"notes": ["By their coarse meshes of k-points, the list's energies can be several meV off.", "Spins are parallel out to 3.50 Å, and opposed in all of the Cu–Cu pairs at 5.14 Å and in all at 6.65 Å. The spins form alternating (−1 1 2) layers, 3.1 Å apart.", "This is the lowest state found from 17 collinear starts. The list's distances and energies, per Cu, are from rougher runs with fewer k-points, on the structure relaxed from parallel spins. With the full k-points, and relaxed only where that promised a gain, this state lies 2.9 meV per Cu below parallel spins. Relaxing this order promised next to no gain, so its structure is the one to which the parallel start relaxed. The list leaves out further states, from −1.9 up."]}}